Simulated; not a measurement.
{"formula": "In3ZrF7", "space_group": "P1", "property": "lattice thermal conductivity", "of": {"temperature_K": 600}, "method": {"name": "the phonons' Boltzmann equation with three-phonon, four-phonon and isotope scattering, and wave-like tunnelling between branches, on forces from r²SCAN+rVV10", "program": "The DFT code, phono3py 4.13 and FourPhonon 1.3, with our own scripts for the force constants", "known_error": "In our tests near 300 K, some in PBEsol, crystals that were too anharmonic for this method or had imaginary modes came out at 0.3 to 4 times the measured value."}, "notes": ["The crystal is taken as perfectly ordered, and any mixing of its elements on one kind of site, as in a solid solution, would usually lower the conductivity, and greatly if their masses differ widely.", "An element's sites are numbered in the order in which the structure lists them.", "Wavevectors q are in the reciprocal axes of the conventional cell.", "The remaining notes are on the crystal's structure and ground state.", "The gap of a halide in r²SCAN+rVV10 is typically 25 to 35% too narrow, by our tests."], "caution": "Some of these results are doubtful; see the notes after them.", "structure": {"cell": {"a": 5.223, "b": 6.39, "c": 6.407, "alpha": 105.53, "beta": 108.59, "gamma": 93.67}, "sites": [["In", "1a", 0, 0, 0], ["In", "1a", 0.2356, 0.77, 0.447], ["In", "1a", 0.7243, 0.1811, 0.4178], ["Zr", "1a", 0.4773, 0.4727, 0.8978], ["F", "1a", 0.1809, 0.3808, 0.5752], ["F", "1a", 0.201, 0.3627, 0.0189], ["F", "1a", 0.3697, 0.7727, -0.0757], ["F", "1a", 0.5876, 0.1721, 0.822], ["F", "1a", 0.7428, 0.5587, 0.7539], ["F", "1a", 0.7596, 0.5726, 0.2164], ["F", "1a", 0.9773, 0.972, 0.6392]], "relaxed_in": "r²SCAN+rVV10", "starting_structure": "a calculated one from the Alexandria database"}, "values": {"conductivity_W_per_m_K": null}, "ground_state": {"method": "r²SCAN+rVV10", "program": "dft", "energy_above_hull_meV_per_atom": 60, "magnetic_order": "none"}, "notes_on_the_results": {"notes": ["The conductivity isn't settled, since in displacements as large as thermal motion's at 600 K the cubic forces are 33.8% of the harmonic ones, and we trust force constants of the lattice at rest only up to 30%. The fitted force constants give no imaginary phonon.", "Its phonons' widths are on average 60.8% of their frequencies, counting none as over 100%, where we trust this perturbation theory only up to 8%. Without four-phonon scattering, whose calculated rates are unsure once they are so high, the mean width would be 22.6%. Much of the heat would pass by tunnelling between modes, which this method overestimates in a crystal of weakly bound layers, chains or molecules. The solution itself came to 0.52 W/(m K), as a mean over directions. That and the figures below may be far off, and count as no values. In our tests, crystals that were too anharmonic mostly came out at 0.4 to 0.9 times their measured conductivities, but CuI at 4 times. The force constants were fitted to the forces in 296 randomly displaced supercells, with Born charges found by perturbation theory with r²SCAN.", "By direction, the solution came to 0.52 W/(m K) along a, 0.54 along b and 0.52 along c, and its principal values are 0.50, 0.52 and 0.55. The lowest lies 26° from the normal to b and c. The lowest isn't settled, since much of it is tunnelling between modes, which this method overestimates across weakly bound layers or chains.", "The heat capacity is 2.30 MJ/(m³ K). In displacements as large as classical thermal motion's, the cubic forces are 34% of the harmonic ones. The strongest bonds set that figure, which says little of a loosely held atom. Over all the modes, most of which carry little heat, the phonons' widths are on average 60.8% of their frequencies, and would be 22.6% without four-phonon scattering. Four-phonon collisions make 60% of the scattering of those that carry the heat.", "Half of the heat is carried by phonons below 30 cm⁻¹, and nine tenths below 458, in a spectrum that reaches 564 and whose widest gap runs from 314 to 416. Half is carried by free paths of over 0.30 nm, in modes that hold 1.1% of the heat capacity. Half is carried by phonons that are faster than 1.5 km/s, and half by those that live longer than 0.19 ps. These medians follow whichever modes still carry the heat, so more scattering can raise them.", "By frequency, in steps of 50 cm⁻¹ from zero, the shares of the heat are 59, 7, 5, 4, 5, 7, 2, 0, 2 and 6%, with 4% above 500. By branch, counted from the lowest at each wavevector, the first 6 carry 23, 19, 15, 1, 1 and 1%, and the other 27 together 40%.", "These are the 8 modes with the largest shares of the heat on this mesh of 891 wavevectors, each with its number of equivalent wavevectors, its frequency, speed and lifetime, and their joint share: branch 3 at q = (1/11, 0, 0), ×2, 17 cm⁻¹, 2.7 km/s, 1.8 ps, 3.1%; branch 2 at q = (0, 0, 1/9), ×2, 12 cm⁻¹, 2.0 km/s, 2.9 ps, 2.5%; branch 1 at q = (1/11, 0, 0), ×2, 9 cm⁻¹, 1.5 km/s, 3.8 ps, 2.0%; branch 1 at q = (1/11, 0, −1/9), ×2, 9 cm⁻¹, 1.9 km/s, 2.4 ps, 1.9%; branch 3 at q = (0, 0, 1/9), ×2, 17 cm⁻¹, 2.5 km/s, 1.3 ps, 1.8%; branch 3 at q = (1/11, 0, −1/9), ×2, 20 cm⁻¹, 2.9 km/s, 0.89 ps, 1.8%; branch 3 at q = (0, 1/9, 0), ×2, 16 cm⁻¹, 2.5 km/s, 1.1 ps, 1.7%; branch 1 at q = (0, 1/9, 0), ×2, 11 cm⁻¹, 1.8 km/s, 1.9 ps, 1.5%. The modes nearest Γ also stand for the longer waves that the mesh misses, so their shares, and those of the lowest frequencies, depend on the mesh. The four-phonon rates are sampled at random, so the lifetime and share of a mode that is scattered mostly that way can be far off.", "It would be 15% higher without four-phonon scattering, the same with one isotope of each element, and the same by relaxation times. Tunnelling between modes gives 93% of it, or 0.49 W/(m K), which is left out of the shares of the heat above. In grains of 100 nm, whose walls scatter every phonon, it is 0.52 W/(m K), or 100% as much. That includes 0.49 W/(m K) of tunnelling, which was calculated again with the walls' scattering added to the modes' widths. Of the heat in those grains, tunnelling aside, half is carried below 30 cm⁻¹ and nine tenths below 461, and the lowest three branches carry 57%. Tunnelling isn't calculated again for the mean values without four-phonon scattering and with one isotope of each element, but is held at 0.49 W/(m K).", "By the fitted force constants, the lowest optical mode at Γ is 42 cm⁻¹, moving the atoms mostly along b, with 56% of its kinetic energy on In (27% on In3 and 24% on In2) and 35% on F (17% on F5); and the lowest mode of the waves that double the cell, at q = (0, 1/2, 1/2), is 23 cm⁻¹, with 59% of its kinetic energy on In (41% on In3 and 15% on In2), 24% on F and 17% on Zr. Under 40 cm⁻¹ the fit can be off by tens of cm⁻¹, and can hide a weak instability. A mode can be low because its atoms are heavy, so these shares needn't show which atom is held most loosely.", "At 600 K its phonons are strongly damped. Heat then also shifts their frequencies, which is left out, and can change the value by a third or more.", "A separate calculation of its harmonic spectrum, by frozen waves, found no imaginary mode at its own wavevectors.", "The remaining notes are on the crystal's structure and ground state.", "The crystal's relaxation moved far from the starting structure."]}, "run_times": {"this_property": ["Drawing of randomly displaced supercells: 3 s on 4 vCPUs (AMD EPYC).", "r²SCAN+rVV10 single point, 136 runs: from 4 s (44 atoms, 6 k-points) to 15 s (55 atoms, 9 k-points) on 16 vCPUs, summing to 19 min.", "r²SCAN+rVV10 single point, 164 runs: from 8 s (33 atoms, 4 k-points) to 19 s (33 atoms, 2×2×2 k-mesh) on 4 vCPUs (AMD EPYC), summing to 37 min.", "r²SCAN DFPT permittivity and Born charges with their ground state (11 atoms, 80 k-points, further k-points of its own for the field's response): 25 s on 16 vCPUs (AMD EPYC).", "phono3py and FourPhonon, phonon Boltzmann transport with three-phonon scattering and randomly sampled four-phonon processes, after a fit of force constants to given forces (11 atoms, 891 three-phonon q-points): 18 min on 16 vCPUs (AMD EPYC).", "Together these used 12 vCPU-hours."]}}